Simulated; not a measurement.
{"formula": "CePO4", "space_group": "P2_1/c", "property": "a first look at the mean thermal expansion and, from orthorhombic up, each axis's", "method": {"name": "quasi-harmonic phonons in a learned potential, starting from the crystal as relaxed in r²SCAN+U (U = 1 eV on Ce)", "program": "the learned potential PET-OMat", "settings": {"potential": "PET-OMat"}, "run_in": "PET-OMat", "by_quantity": ["bulk modulus: PET-OMat, Reuss's bound at 300 K, on a structure that the potential relaxed and DFT didn't", "Grüneisen parameter: PET-OMat, quasi-harmonic to first order, on a structure that the potential relaxed and DFT didn't, at 300 K", "heat capacity: PET-OMat, quasi-harmonic to first order, at constant pressure, on a structure that the potential relaxed and DFT didn't, at 300 K", "linear thermal expansion: PET-OMat, quasi-harmonic to first order, on a structure that the potential relaxed and DFT didn't, at 300 K; a mean over directions", "mean linear thermal expansion: PET-OMat, quasi-harmonic to first order, on a structure that the potential relaxed and DFT didn't; a mean over directions"], "in_general": "The potential, not DFT, relaxes the crystal, whose phonons are calculated with it pulled and pushed. Grüneisen's relation gives the expansion, at the volume of 0 K. A potential's phonons can change erratically with strain. Which axis expands most is often wrong. The potential gives the forces and stresses. Our own scripts relax the crystal and take its compliance and force constants by finite differences, phonopy interpolates those, and the scripts sum over the modes.", "caveats": ["This first-order formula was chosen here over the full quasi-harmonic one because it matched measured expansions better, and this crystal may have been among those compared."]}, "values": {"mean_linear_thermal_expansion_at_300_K_by_a_learned_potential_in_10⁻⁶/K": 9.7, "mean_linear_thermal_expansion_from_300_to_1000_K_by_a_learned_potential_in_10⁻⁶/K": 10.8, "mean_Grüneisen_parameter_at_300_K_by_a_learned_potential": 1.26, "thermal_pressure_coefficient_at_300_K_by_a_learned_potential_in_MPa/K": 2.79, "Reuss_bulk_modulus_at_300_K_by_a_learned_potential_in_GPa": "93.5 (and 99.6 at 0 K without vibrations)", "heat_capacity_at_constant_pressure_at_300_K_by_a_learned_potential_in_J/(K·mol_of_atoms)": 17.6, "thermal_expansion_along_a_at_300_K_by_a_learned_potential_in_10⁻⁶/K": null, "thermal_expansion_along_b_at_300_K_by_a_learned_potential_in_10⁻⁶/K": null, "thermal_expansion_along_c_at_300_K_by_a_learned_potential_in_10⁻⁶/K": null}, "structure": {"cell": {"a": 6.478, "b": 7.049, "c": 8.223, "beta": 126.26}, "sites": [["Ce", "4e", 0.1841, 0.1594, 0.2846], ["P", "4e", 0.3069, 0.6632, 0.1946], ["O", "4e", 0.1158, 0.6691, 0.6174], ["O", "4e", 0.1926, 0.5065, 0.2495], ["O", "4e", 0.3318, 0.6058, 0.0261], ["O", "4e", 0.4186, 0.2141, 0.1284]], "relaxed_in": "r²SCAN+U (U = 1 eV on Ce)", "starting_structure": "a measured one from the Crystallography Open Database"}, "notes_on_the_results": {"notes": ["Thermal expansion, quasi-harmonic to first order, in the learned potential PET-OMat, which learned PBE. The potential itself relaxed the crystal, to 13.02 Å³ per atom, and every value here is for that structure, which DFT didn't relax. The phonons are on a dense mesh, with the crystal pulled and pushed a little. This tool gives the axes only where the symmetry is clearly orthorhombic or higher. It leaves out electrons, spins, defects, melting and other changes of phase, and any anharmonicity beyond the modes' shift with strain. PET-OMat takes no spins as input, and learned mostly from parallel ones.", "At 300 K the mean linear coefficient is 9.7 × 10⁻⁶/K. The mean coefficient is 5.9 at 100 K, 8.6 at 200 K, 10.2 at 400 K, 10.6 at 500 K, 11.0 at 700 K, 11.2 at 1000 K and 11.3 at 1300 K, and averages 10.8 from 300 to 1000 K. The modes and the stiffness are kept as at 0 K, so a real crystal's coefficient usually rises further when hot.", "At 300 K the coefficient is the mean Grüneisen parameter, 1.26, times the heat capacity, 2.21 J/(K cm³), over three times the bulk modulus, 96.3 GPa by Reuss's bound, all at the volume that zero-point motion gives at 0 K. The first two multiply to the thermal pressure coefficient, by which the pressure rises at fixed volume: 2.79 MPa/K.", "The lowest third of the modes, at 131 cm⁻¹ on average and with 46% of their kinetic energy on Ce, have a Grüneisen parameter of 1.67, and add 5.9 × 10⁻⁶/K to the mean coefficient. For the middle third (335 cm⁻¹, 86% on O) those are 1.13 and 3.3, and for the highest (828 cm⁻¹, 71% on O) 0.39 and 0.5.", "Zero-point motion changes the static crystal's volume by +0.68%, and warming to 300 K by a further +0.58%. That takes the bulk modulus from the static crystal's 99.6 GPa to 93.5. The heat capacity at 300 K is 17.4 J/(K·mol of atoms) at constant volume, and 17.6 at constant pressure."]}, "run_times": {"this_calculation": ["The learned potential PET-OMat, relaxation (24 atoms): 13 s on 4 vCPUs (AMD EPYC).", "The learned potential PET-OMat, relaxation, and quasi-harmonic phonons in supercells (24-atom unit cell): 2.2 min on 4 vCPUs (AMD EPYC).", "Together these used 9.7 vCPU-minutes."]}}